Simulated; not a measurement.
{"formula": "Sr6GaN5", "space_group": "P6_3/mcm", "property": "lattice thermal conductivity", "of": {"temperature_K": 300}, "method": {"name": "the phonons' Boltzmann equation with three-phonon, four-phonon and isotope scattering, and wave-like tunnelling between branches, on forces from r²SCAN", "program": "The DFT code, phono3py 4.13 and FourPhonon 1.3, with our own scripts for the force constants", "known_error": "In our test of r²SCAN near 300 K on 44 crystals that are bonded in three dimensions, it lay typically 13% above single crystals' measured values and 50% above polycrystals', and one in ten was off by a factor of 2."}, "notes": ["The conductivity is a mean over directions, for the perfect lattice as it is at 0 K, whether or not that survives to this temperature.", "The force constants were fitted to the forces in 46 randomly displaced supercells, with Born charges found by perturbation theory with r²SCAN.", "The strongest bonds set the cubic forces' share, which says little of a loosely held atom.", "The carriers' medians are weighted by the heat that each mode carries, and that of the free path needn't be the product of the other two. These medians follow whichever modes still carry the heat, so more scattering can raise them.", "Branches are counted from the lowest at each wavevector.", "The phonons' mesh has 245 wavevectors, and a listed mode's share of the heat is that of all its equivalent wavevectors together. The modes nearest Γ also stand for the longer waves that the mesh misses, so their shares, and those of the lowest frequencies, depend on the mesh.", "Tunnelling between branches is in the conductivity, and is left out of the shares of the heat and of the medians.", "The grains' walls are taken to scatter every phonon. The values by axis within one grain have the bulk crystal's tunnelling.", "Wavevectors q are in the reciprocal axes of the conventional cell."], "structure": {"cell": {"a": 6.671, "c": 12.989}, "sites": [["Sr", "12k", 0.4077, 0, 0.1241], ["Ga", "2a", 0, 0, 0.25], ["N", "4d", "1/3", "2/3", 0], ["N", "6g", 0.7161, 0, 0.25]], "relaxed_in": "r²SCAN", "starting_structure": "a measured one from the Crystallography Open Database"}, "values": {"conductivity_W_per_m_K": 3.4, "conductivity_by_axis_W_per_m_K": {"a": 3.0, "b": 3.0, "c": 4.2}, "isotopically_pure_conductivity_W_per_m_K": 3.4, "conductivity_in_100_nm_grains_W_per_m_K": 2.5, "conductivity_by_axis_within_one_100_nm_grain_W_per_m_K": {"a": 2.3, "b": 2.3, "c": 2.8}, "frequency_below_which_heat_is_carried_in_100_nm_grains_cm-1": {"50%": 61, "90%": 146}, "percent_of_heat_by_the_lowest_three_branches_in_100_nm_grains": 48, "lattice_thermal_diffusivity_mm2_per_s": 1.9, "isochoric_heat_capacity_MJ_per_m3_K": 1.75, "heat_carriers": {"median_free_path_nm": 23, "median_speed_km_per_s": 2.6, "median_lifetime_ps": 7.9, "percent_of_heat_capacity_that_carries_half_the_heat": 1.1}, "frequency_below_which_heat_is_carried_cm-1": {"50%": 46, "90%": 133}, "percent_of_heat_by_frequency_cm-1": {"0 to 40": 32, "40 to 60": 27, "60 to 80": 13, "80 to 100": 9, "100 to 120": 6, "120 to 140": 4, "140 to 160": 3, "160 to 180": 1, "over 180": 4}, "percent_of_heat_by_branch": {"1": 16, "2": 22, "3": 22, "4": 5, "5": 4, "6": 3, "7 to 72": 29}, "modes_that_carry_the_most_heat": [{"branch": 2, "at": "q = (1/7, 0, 1/5)", "equivalent_wavevectors": 12, "frequency_cm-1": 29, "speed_km_per_s": 3.7, "lifetime_ps": 34, "percent_of_heat": 10.1}, {"branch": 3, "at": "q = (1/7, 0, 0)", "equivalent_wavevectors": 6, "frequency_cm-1": 43, "speed_km_per_s": 5.1, "lifetime_ps": 18, "percent_of_heat": 6.2}, {"branch": 3, "at": "q = (0, 0, 1/5)", "equivalent_wavevectors": 2, "frequency_cm-1": 28, "speed_km_per_s": 5.5, "lifetime_ps": 64, "percent_of_heat": 5.1}, {"branch": 1, "at": "q = (1/7, 0, 1/5)", "equivalent_wavevectors": 12, "frequency_cm-1": 26, "speed_km_per_s": 2.7, "lifetime_ps": 25, "percent_of_heat": 3.8}, {"branch": 2, "at": "q = (1/7, 0, 0)", "equivalent_wavevectors": 6, "frequency_cm-1": 24, "speed_km_per_s": 2.8, "lifetime_ps": 36, "percent_of_heat": 3.8}, {"branch": 3, "at": "q = (1/7, 0, 2/5)", "equivalent_wavevectors": 12, "frequency_cm-1": 42, "speed_km_per_s": 3.3, "lifetime_ps": 18, "percent_of_heat": 3.4}, {"branch": 3, "at": "q = (1/7, 1/7, 2/5)", "equivalent_wavevectors": 12, "frequency_cm-1": 53, "speed_km_per_s": 3.4, "lifetime_ps": 11, "percent_of_heat": 2.0}, {"branch": 1, "at": "q = (1/7, 1/7, 1/5)", "equivalent_wavevectors": 12, "frequency_cm-1": 36, "speed_km_per_s": 3.2, "lifetime_ps": 11, "percent_of_heat": 1.9}], "heat_capacity_weighted_anharmonic_linewidth_percent_of_frequency": 2.9, "cubic_forces_at_classical_thermal_displacements_percent_of_harmonic": 18, "four_phonon_percent_of_heat_carrying_phonons_scattering": 9, "tunnelling_percent_of_conductivity": 10}, "ground_state": {"method": "r²SCAN", "program": "dft", "energy_above_hull_meV_per_atom": 0, "magnetic_order": "none"}, "notes_on_the_results": {"notes": ["The conductivity would be 10% higher without four-phonon scattering, and unchanged in the relaxation-time approximation.", "Our own correction for the longest sound waves, which phono3py's mesh samples poorly, gives 12% of the conductivity.", "Tunnelling isn't calculated again for the mean values without four-phonon scattering, with one isotope of each element and in grains, but is held at 0.33 W/(m K).", "By the fitted force constants, the lowest optical mode at Γ is 45 cm⁻¹, moving the atoms mostly perpendicular to c, with 94% of its kinetic energy on Sr; and the lowest mode of the waves that double the cell, at A, is 27 cm⁻¹, moving the atoms mostly perpendicular to c, with 82% of its kinetic energy on Sr. Under 40 cm⁻¹ the fit can be off by tens of cm⁻¹, and can hide a weak instability.", "A separate calculation of its harmonic spectrum, by frozen waves, found no imaginary mode at its own wavevectors.", "The remaining notes are on the crystal's structure and ground state.", "At its size, the gap in r²SCAN is typically 20 to 40% too narrow, by our tests, and can be under half the real one."]}, "run_times": {"this_property": ["Drawing of randomly displaced supercells: 2 s on 4 vCPUs (AMD EPYC).", "r²SCAN single point, 50 runs: from 15 s (72 atoms, 6 k-points) to 64 s (120 atoms, 2×2×2 k-mesh) on 16 vCPUs (AMD EPYC), summing to 25 min.", "r²SCAN DFPT permittivity and Born charges with their ground state (24 atoms, 108 k-points, further k-points of its own for the field's response): 93 s on 16 vCPUs (AMD EPYC).", "phono3py and FourPhonon, phonon Boltzmann transport with three-phonon scattering and randomly sampled four-phonon processes, after a fit of force constants to given forces (24 atoms, 245 three-phonon q-points): 3.8 min on 16 vCPUs (Intel Xeon).", "Together these used 8.1 vCPU-hours."]}}